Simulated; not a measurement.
{"formula": "MnRhPdIn", "space_group": "I-4m2", "property": "electric field gradients and quadrupole couplings", "method": {"name": "r²SCAN", "program": "our DFT code", "known_error": "In our tests on 74 crystals, none a known magnet or with a U, 83 quadrupole couplings lay typically 10% from the measured ones, but small ones can be far off, and in four salts with nearly degenerate d orbitals Fe's Mössbauer splittings were mostly 1.6 to 3 times too large."}, "notes": ["The gradients are for atoms at rest. Vzz is the tensor's principal value of largest size. A coupling is the size of eQVzz/h, for the isotope's tabulated quadrupole moment Q (Stone, IAEA, INDC(NDS)-0833, 2021).", "Spin–orbit coupling is left out, which can move the gradients at and beside In. In our tests it moved some heavy elements' by next to nothing, and Bi's in Bi₂Se₃ by over half.", "The gradient at Pd is what is left of large parts that cancel. In our repeats of gradients over 0.3 × 10²¹ V/m² that passed our other checks, our DFT code's and VASP's sizes differed by over a quarter at 3 of 36 sites of Pd and 12 of 55 of Pt.", "The gradients are those of the magnetic state, whose order, uneven filling of the orbitals or slight distortion can give a site a gradient or an asymmetry that the structure's symmetry forbids. Where it makes a site's atoms differ, the largest is given. An NQR line leaves out the hyperfine field of that order, which would split it.", "The remaining notes are on the crystal's structure and ground state.", "r²SCAN can give a metal moments that are too large, or that the real one lacks, and can choose the wrong order."], "caution": "Some of these results are doubtful; see the notes after them.", "structure": {"cell": {"a": 4.258, "c": 6.901}, "sites": [["Mn", "2a", 0, 0, 0], ["Rh", "2c", 0, 0.5, 0.25], ["Pd", "2d", 0, 0.5, 0.75], ["In", "2b", 0, 0, 0.5]], "relaxed_in": "r²SCAN", "starting_structure": "a calculated one from the Alexandria database"}, "values": {"sites": {"Mn": {"Vzz_1e21_V_per_m2": -1.13, "asymmetry": 0.0, "isotope": "55Mn", "quadrupole_coupling_size_MHz": 9.03, "highest_NQR_line_MHz": 2.71}, "Rh": {"Vzz_1e21_V_per_m2": 3.68, "asymmetry": 0.0}, "Pd": {"Vzz_1e21_V_per_m2": 4.23, "asymmetry": 0.0, "isotope": "105Pd", "quadrupole_coupling_size_MHz": 67.6, "highest_NQR_line_MHz": 20.3}, "In": {"Vzz_1e21_V_per_m2": -1.78, "asymmetry": 0.0, "Vzz_axis": "along c", "isotope": "115In", "quadrupole_coupling_size_MHz": 33.2, "highest_NQR_line_MHz": 5.53}}}, "ground_state": {"method": "r²SCAN", "program": "our DFT code", "energy_above_hull_meV_per_atom": 0, "magnetic_order": "antiferromagnetic"}, "notes_on_the_results": {"notes": ["By Löwdin's projections, In's p orbital along the axis of Vzz holds 0.84 electrons, and the two across it 0.81 each on average. These counts move charge from anions to cations, so they compare only between sites with like neighbours, and to about 0.03 electron. In our tests an imbalance of under 0.2 electron followed the gradient poorly.", "At Mn, Rh and Pd, a coarser mesh of k-points may change the gradient by up to a quarter, or by 0.04 × 10²¹ V/m² where it is small.", "The remaining notes are on the crystal's structure and ground state.", "The crystal's relaxation began in space group F-43m with 4 atoms in the primitive cell, and didn't keep that symmetry.", "Against the structure on which the magnetic orders were first compared, the lowest one's relaxation strains the crystal by up to 9.0%."]}, "run_times": {"this_property": ["Our DFT code, r²SCAN single point with electric field gradients, 2 runs (8 atoms, spin-polarised): 29 s (1,452 k-points) and 36 s (3,150 k-points) on 16 vCPUs (AMD EPYC).", "Our DFT code, r²SCAN single point (8 atoms, 1,728 k-points, spin-polarised): 23 s on 16 vCPUs (AMD EPYC).", "Together these used 23 vCPU-minutes."]}}